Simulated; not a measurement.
{"material": "YIr₂ on CdTe(110)", "family": "metallic compounds on III–V and II–VI semiconductors", "design": {"semiconductor": "CdTe", "face": "(110)", "contact": "YIr2"}, "name": "YIr₂ on CdTe(110)", "semiconductor": "CdTe", "semiconductor_face": "(110)", "contact": "YIr2", "contact_structure": "relaxed from COD 2310885", "contact_space_group": "Fd-3m", "spin": "none, so any magnetic order is left out", "terminating_element": null, "segregated_element": null, "method": "Periodic cells of alternating semiconductor and contact, each with two interfaces and its own orientation of the contact, which takes the strain. The learned potential PET-MAD chose each cell's endings and arrangement. Our DFT code then relaxed all but the semiconductor's middle in r²SCAN (PAW, 480 eV). A barrier joins r²SCAN's Fermi level to the bulk's HSE06 band edges through the electrostatic potential in that middle, with spin–orbit coupling in the valence edge. It and the interface energy are means of the cell's two interfaces. The interface energy is against the bulk semiconductor and the strained contact, whose strain energy is the learned potential's, at the chemical potentials given, which are in the middle of any range that is left free, and against the pure element for any added atoms. That with no reservoir has each cell at the potentials that favour it least, of those that the two crystals allow. A relaxation has settled once its forces are under 0.12 eV/Å and the next step promises under 0.03 eV, or once they are under 0.35 eV/Å and two steps have gained under 0.03 eV.", "check_against_measurements": {"summary": "This method failed its comparison with measurements on such contacts. Against 47 published barriers of cleanly laid contacts on III–V crystals, nearly all pure metals and two on an antimony-covered face, it was 0.30 eV off (root mean square), and 0.19 eV too low on average. The difference between two contacts on one crystal was 0.22 eV off, which is worse than the 0.17 eV of predicting none, though the difference between two semiconductors under one metal did beat that. These compounds, the ordered alloys and interface energies are unchecked. So these values are this method's, and aren't known to be a real contact's.", "properties": {}}, "notes": ["every interface is clean and at 0 K; the search lets the outer 3 to 4 Å of each crystal mix, which for a reactive metal can take up most or all of the contact, as that may be only 11 Å thick", "the search is short and can miss the lowest arrangement, and the barriers have no image lowering or band bending", "the k-mesh is shifted to leave out the zone's centre, so states at a band's very edge aren't sampled; a negative barrier means that the Fermi level lies in the band, and its size is rough", "VASP supplied the band edges' small steps from the k-mesh to the true extrema, and the spin–orbit shift", "the comparison with measurements above has no II–VI crystal; in a separate one, electron barriers on ZnS, ZnTe and CdTe were nearly 0.4 eV too low"], "caution": "Some of these results are doubtful; see the notes after them.", "electron_barrier_eV": -0.01, "hole_barrier_eV": 1.25, "hse06_band_gap_eV": 1.24, "interface_energy_J_per_m2": 0.25, "interface_energy_with_no_reservoir_J_per_m2": 1.1, "values_are": "means over the cells", "cells_without_a_result": 0, "barrier_standard_error_eV": 0.14, "barrier_standard_error_is": "from the difference between a cell's two interfaces", "chemical_potentials_against_the_elements_eV": {"Cd": -0.57, "Te": -0.57, "Y": -1.33, "Ir": -0.66}, "cells": [{"contact_face": "(110)", "contact_strains_percent": [6.6, 6.6], "area_angstrom2": 91.3, "formula": "Cd36Ir41Te40Y26", "electron_barrier_eV": -0.01, "hole_barrier_eV": 1.25, "interface_energy_J_per_m2": 0.25, "rough_electron_barriers_at_the_semiconductors_upper_and_lower_faces_from_the_field_in_its_middle_eV": [-0.15, 0.13], "k_mesh": [4, 2, 1], "largest_force_eV_per_angstrom": 0.08, "relaxation_settled": true, "thickest_mixed_layer_angstrom": 2.2, "contact_atoms": 67, "contact_atoms_over_3.6_angstrom_from_the_semiconductors": 40, "structure_from_the_learned_potential": {"lattice_angstrom": [[4.639, 6.561, 0.0], [-9.278, 6.561, 0.0], [5.323, 0.312, 43.656]], "species": ["Y", "Y", "Y", "Y", "Ir", "Ir", "Ir", "Ir", "Ir", "Ir", "Ir", "Ir", "Y", "Ir", "Ir", "Y", "Y", "Y", "Cd", "Cd", "Te", "Te", "Cd", "Y", "Te", "Te", "Te", "Te", "Te", "Cd", "Cd", "Cd", "Cd", "Te", "Cd", "Te", "Cd", "Te", "Te", "Te", "Te", "Cd", "Cd", "Cd", "Te", "Te", "Te", "Cd", "Cd", "Cd", "Te", "Te", "Te", "Cd", "Cd", "Cd", "Te", "Te", "Te", "Cd", "Cd", "Cd", "Te", "Te", "Te", "Cd", "Cd", "Cd", "Te", "Te", "Te", "Cd", "Cd", "Cd", "Te", "Te", "Te", "Cd", "Cd", "Cd", "Te", "Cd", "Te", "Cd", "Cd", "Te", "Cd", "Cd", "Te", "Te", "Te", "Y", "Cd", "Te", "Te", "Y", "Y", "Y", "Te", "Ir", "Y", "Ir", "Ir", "Ir", "Ir", "Ir", "Ir", "Ir", "Ir", "Ir", "Ir", "Y", "Y", "Y", "Y", "Ir", "Ir", "Ir", "Ir", "Ir", "Ir", "Y", "Y", "Ir", "Ir", "Y", "Y", "Ir", "Ir", "Ir", "Ir", "Ir", "Ir", "Y", "Y", "Ir", "Ir", "Y", "Y", "Ir", "Ir", "Ir", "Ir"], "cartesian_positions_angstrom": [[-1.525, 9.492, -19.104], [-5.093, 9.723, -19.015], [3.094, 6.376, -18.983], [-0.262, 6.323, -18.942], [-3.258, 4.696, -18.971], [-5.568, 6.305, -18.894], [-0.952, 3.056, -18.886], [-7.855, 7.992, -18.88], [-3.201, 7.033, -17.607], [-3.25, 2.338, -17.548], [1.295, 3.922, -17.484], [-7.938, 5.676, -17.446], [-5.032, 4.606, -16.529], [-5.566, 11.395, -16.534], [1.57, 6.396, -16.519], [-6.104, 7.918, -16.442], [-0.251, 1.489, -16.445], [-1.583, 4.647, -16.436], [-3.38, 9.542, -16.438], [-0.88, 7.84, -16.212], [-3.602, 6.558, -14.861], [-2.649, 2.164, -14.777], [1.53, 4.32, -14.701], [-3.879, 11.822, -14.365], [-1.721, 9.783, -14.086], [-7.595, 8.047, -13.75], [0.022, 5.043, -12.038], [-4.635, 5.286, -11.548], [-4.842, 11.322, -11.511], [-2.386, 3.694, -11.4], [2.038, 3.19, -11.315], [-2.214, 10.192, -11.164], [0.078, 6.538, -9.523], [-2.305, 1.701, -9.392], [4.571, 6.524, -9.265], [-2.216, 8.213, -9.217], [-4.551, 6.617, -9.135], [-7.006, 8.099, -9.117], [-4.597, 4.904, -6.906], [-4.662, 11.455, -6.95], [-0.016, 4.996, -7.077], [-2.29, 9.873, -6.908], [-7.026, 9.885, -6.899], [-2.279, 3.26, -6.97], [-2.32, 8.201, -4.639], [-6.959, 8.201, -4.639], [-2.32, 1.64, -4.639], [-4.639, 6.561, -4.639], [-9.278, 6.561, -4.639], [0.0, 6.561, -4.639], [-4.639, 4.92, -2.32], [-4.639, 11.481, -2.32], [0.0, 4.92, -2.32], [-2.32, 9.841, -2.32], [-6.959, 9.841, -2.32], [-2.32, 3.28, -2.32], [-2.32, 8.201, 0.0], [-6.959, 8.201, 0.0], [-2.32, 1.64, 0.0], [-4.639, 6.561, 0.0], [-9.278, 6.561, 0.0], [0.0, 6.561, 0.0], [-4.639, 4.92, 2.32], [-4.639, 11.481, 2.32], [0.0, 4.92, 2.32], [-2.32, 9.841, 2.32], [-6.959, 9.841, 2.32], [-2.32, 3.28, 2.32], [-2.32, 8.201, 4.639], [-6.959, 8.201, 4.639], [-2.32, 1.64, 4.639], [-4.639, 6.561, 4.639], [-9.278, 6.561, 4.639], [0.0, 6.561, 4.639], [-4.652, 4.924, 7.019], [-4.576, 11.494, 6.978], [-0.044, 4.907, 6.928], [-2.304, 9.772, 7.042], [-6.926, 9.948, 6.824], [-2.352, 3.284, 6.899], [2.213, 8.089, 9.125], [-4.556, 6.712, 9.193], [-6.913, 8.271, 9.099], [-0.19, 6.562, 9.176], [0.053, 0.092, 9.233], [-2.306, 8.361, 9.716], [-6.698, 10.136, 11.171], [-2.6, 3.26, 11.278], [-0.169, 4.714, 11.43], [-4.518, 11.739, 11.622], [-4.667, 5.236, 11.829], [-2.059, 6.739, 12.674], [-2.402, 10.279, 12.859], [1.891, 7.623, 13.208], [-7.633, 8.404, 13.225], [-4.603, 12.987, 14.638], [-0.757, 3.454, 14.673], [-4.273, 3.373, 14.741], [-4.874, 9.856, 14.858], [-2.403, 8.282, 14.828], [-5.533, 6.639, 14.777], [-0.243, 6.661, 14.933], [1.887, 5.064, 15.03], [-2.372, 10.854, 15.726], [-2.555, 5.803, 15.776], [-7.446, 9.123, 15.894], [2.19, 7.57, 15.917], [-4.883, 5.027, 17.172], [-0.27, 1.717, 17.233], [-2.59, 3.411, 17.204], [-7.301, 6.642, 17.178], [-0.811, 8.274, 17.304], [0.296, 5.022, 17.335], [-5.622, 11.551, 17.38], [-4.19, 8.243, 17.374], [-2.544, 5.806, 18.429], [-7.044, 8.994, 18.427], [1.931, 7.582, 18.459], [-2.669, 10.811, 18.368], [-0.266, 6.658, 19.758], [-4.883, 9.923, 19.737], [-0.928, 3.298, 19.768], [-5.547, 6.569, 19.735], [-2.546, 8.311, 19.738], [2.038, 4.997, 19.751], [-8.886, 6.702, 19.745], [-4.286, 3.462, 19.753], [-2.467, 10.703, 20.97], [2.227, 7.341, 20.991], [-2.697, 5.931, 21.003], [-7.38, 9.203, 20.976], [-4.904, 5.038, 22.25], [-0.257, 1.696, 22.234], [-0.896, 8.223, 22.235], [-5.501, 11.489, 22.228], [-7.228, 6.647, 22.232], [-2.614, 3.382, 22.227], [0.353, 5.099, 22.22], [-4.268, 8.367, 22.212], [-7.133, 9.021, 23.545], [-2.468, 5.747, 23.586], [-2.642, 10.775, 23.555], [1.892, 7.6, 23.525]]}, "structure_relaxed_in_r2scan": {"lattice_angstrom": [[4.639, 6.561, 0.0], [-9.278, 6.561, 0.0], [5.307, 0.298, 43.656]], "species": ["Y", "Y", "Y", "Y", "Ir", "Ir", "Ir", "Ir", "Ir", "Ir", "Ir", "Ir", "Y", "Ir", "Ir", "Y", "Y", "Y", "Cd", "Cd", "Te", "Te", "Cd", "Y", "Te", "Te", "Te", "Te", "Te", "Cd", "Cd", "Cd", "Cd", "Te", "Cd", "Te", "Cd", "Te", "Te", "Te", "Te", "Cd", "Cd", "Cd", "Te", "Te", "Te", "Cd", "Cd", "Cd", "Te", "Te", "Te", "Cd", "Cd", "Cd", "Te", "Te", "Te", "Cd", "Cd", "Cd", "Te", "Te", "Te", "Cd", "Cd", "Cd", "Te", "Te", "Te", "Cd", "Cd", "Cd", "Te", "Te", "Te", "Cd", "Cd", "Cd", "Te", "Cd", "Te", "Cd", "Cd", "Te", "Cd", "Cd", "Te", "Te", "Te", "Y", "Cd", "Te", "Te", "Y", "Y", "Y", "Te", "Ir", "Y", "Ir", "Ir", "Ir", "Ir", "Ir", "Ir", "Ir", "Ir", "Ir", "Ir", "Y", "Y", "Y", "Y", "Ir", "Ir", "Ir", "Ir", "Ir", "Ir", "Y", "Y", "Ir", "Ir", "Y", "Y", "Ir", "Ir", "Ir", "Ir", "Ir", "Ir", "Y", "Y", "Ir", "Ir", "Y", "Y", "Ir", "Ir", "Ir", "Ir"], "cartesian_positions_angstrom": [[-1.542, 9.504, -19.132], [-5.103, 9.746, -19.01], [3.133, 6.398, -19.011], [-0.22, 6.361, -18.974], [-3.284, 4.674, -18.948], [-5.549, 6.277, -18.899], [-0.925, 3.01, -18.908], [-7.853, 7.979, -18.873], [-3.21, 7.007, -17.618], [-3.204, 2.283, -17.59], [1.324, 3.928, -17.539], [-7.91, 5.702, -17.443], [-5.035, 4.568, -16.516], [-5.58, 11.42, -16.546], [1.574, 6.381, -16.577], [-6.085, 7.88, -16.423], [-0.238, 1.486, -16.424], [-1.555, 4.642, -16.496], [-3.371, 9.548, -16.469], [-0.874, 7.832, -16.266], [-3.586, 6.525, -14.881], [-2.633, 2.276, -14.795], [1.559, 4.264, -14.768], [-3.863, 11.794, -14.4], [-1.732, 9.731, -14.071], [-7.615, 8.031, -13.729], [0.009, 5.044, -11.975], [-4.665, 5.289, -11.533], [-4.853, 11.341, -11.514], [-2.407, 3.702, -11.43], [2.037, 3.197, -11.334], [-2.25, 10.191, -11.182], [0.05, 6.522, -9.507], [-2.329, 1.698, -9.402], [4.554, 6.533, -9.278], [-2.241, 8.213, -9.216], [-4.573, 6.61, -9.126], [-7.019, 8.106, -9.118], [-4.604, 4.898, -6.888], [-4.668, 11.463, -6.947], [-0.026, 4.991, -7.05], [-2.305, 9.871, -6.928], [-7.029, 9.886, -6.914], [-2.287, 3.247, -6.996], [-2.32, 8.201, -4.639], [-6.959, 8.201, -4.639], [-2.32, 1.64, -4.639], [-4.639, 6.561, -4.639], [-9.278, 6.561, -4.639], [0.0, 6.561, -4.639], [-4.639, 4.92, -2.32], [-4.639, 11.481, -2.32], [0.0, 4.92, -2.32], [-2.32, 9.841, -2.32], [-6.959, 9.841, -2.32], [-2.32, 3.28, -2.32], [-2.32, 8.201, 0.0], [-6.959, 8.201, 0.0], [-2.32, 1.64, 0.0], [-4.639, 6.561, 0.0], [-9.278, 6.561, 0.0], [0.0, 6.561, 0.0], [-4.639, 4.92, 2.32], [-4.639, 11.481, 2.32], [0.0, 4.92, 2.32], [-2.32, 9.841, 2.32], [-6.959, 9.841, 2.32], [-2.32, 3.28, 2.32], [-2.32, 8.201, 4.639], [-6.959, 8.201, 4.639], [-2.32, 1.64, 4.639], [-4.639, 6.561, 4.639], [-9.278, 6.561, 4.639], [0.0, 6.561, 4.639], [-4.645, 4.937, 7.005], [-4.578, 11.508, 6.971], [-0.025, 4.899, 6.904], [-2.301, 9.778, 7.049], [-6.911, 9.932, 6.856], [-2.349, 3.288, 6.92], [2.232, 8.142, 9.165], [-4.528, 6.697, 9.223], [-6.897, 8.251, 9.111], [-0.172, 6.584, 9.143], [0.042, 0.102, 9.249], [-2.287, 8.374, 9.623], [-6.72, 10.111, 11.208], [-2.473, 3.3, 11.384], [-0.077, 4.804, 11.406], [-4.531, 11.709, 11.602], [-4.533, 5.306, 11.857], [-1.932, 6.871, 12.691], [-2.381, 10.389, 12.975], [1.92, 7.621, 13.22], [-7.653, 8.365, 13.237], [-4.587, 12.931, 14.652], [-0.796, 3.399, 14.705], [-4.309, 3.317, 14.736], [-4.9, 9.823, 14.851], [-2.407, 8.283, 14.848], [-5.518, 6.598, 14.773], [-0.253, 6.625, 15.012], [1.871, 5.046, 15.093], [-2.343, 10.846, 15.759], [-2.594, 5.827, 15.861], [-7.479, 9.068, 15.891], [2.173, 7.579, 15.923], [-4.886, 4.995, 17.176], [-0.296, 1.735, 17.23], [-2.59, 3.422, 17.198], [-7.317, 6.621, 17.207], [-0.816, 8.221, 17.324], [0.276, 4.985, 17.357], [-5.658, 11.526, 17.38], [-4.204, 8.24, 17.389], [-2.6, 5.804, 18.478], [-7.026, 8.976, 18.421], [1.921, 7.58, 18.474], [-2.703, 10.808, 18.388], [-0.28, 6.631, 19.78], [-4.882, 9.92, 19.765], [-0.965, 3.272, 19.773], [-5.578, 6.548, 19.732], [-2.539, 8.304, 19.76], [2.029, 4.979, 19.751], [-8.92, 6.704, 19.723], [-4.304, 3.459, 19.743], [-2.493, 10.696, 20.979], [2.186, 7.324, 20.992], [-2.664, 5.921, 21.021], [-7.394, 9.174, 20.953], [-4.908, 5.037, 22.236], [-0.269, 1.664, 22.222], [-0.885, 8.209, 22.255], [-5.518, 11.476, 22.241], [-7.236, 6.637, 22.216], [-2.657, 3.362, 22.214], [0.36, 5.078, 22.217], [-4.252, 8.367, 22.204], [-7.115, 9.034, 23.486], [-2.48, 5.752, 23.571], [-2.648, 10.779, 23.542], [1.888, 7.577, 23.514]]}}], "notes_on_the_results": {"notes": ["in cell 1 the two interfaces together are rich in the semiconductor's anions, as the search could choose among a face's endings and add atoms; a real contact with fewer to draw on could have another barrier", "at electron barriers under 0.12 eV the Fermi level is inside r²SCAN's own conduction band, whose electrons may hold the barrier up", "in its cell the two crystals have mixed, so the interface isn't abrupt: the barrier there is that of the mixed layer found, and not of the contact's own crystal and face, and the interface energy includes the heat of that reaction, as far as this thin cell and short search let it go", "the search could add or remove atoms at the chemical potentials given, as if from a reservoir, and the interface energy includes what that gained; had the two crystals been their only source, with pure elements left over, the same cells would give 1.10 J/m², or less if those elements reacted in turn", "the calculated gap is 0.2 to 0.4 eV narrower than the measured one"]}, "run_times": ["structure search with the learned potential PET-MAD (143 atoms): 1,138 s on 16 vCPUs (AMD EPYC).", "r²SCAN relaxation in our DFT code (143 atoms): 558 s on 16 vCPUs (AMD EPYC).", "r²SCAN single point in our DFT code (143 atoms): 255 s on 60 vCPUs (AMD EPYC)."]}